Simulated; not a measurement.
{"formula": "Hg", "space_group": "Cmmm", "property": "Bader charges", "method": {"name": "r²SCAN, with Bader's analysis of the density", "program": "our DFT code", "known_error": "In our tests on over 100 crystals, our DFT code's and VASP's mean charges of an element differed by 0.01 e in the median, and by about 0.3 e at most, in perchlorates, where our DFT code's match a calculation with all the electrons."}, "notes": ["A Bader charge is not an oxidation state: in a salt it's usually smaller, and in an alloy it also counts how the atoms share the space.", "Our own script averages the atoms' charges, and gives any maximum of the density on a bond between two like atoms of a non-metal or metalloid to those atoms.", "Electrons between the atoms, as in an electride, count as an atom's unless the density has a maximum there.", "The values leave out spin–orbit coupling."], "values": {"mean_charges_e": {"Hg": 0.0}, "mean_basin_volumes_Å3": {"Hg": 26.4}}, "structure": {"cell": {"a": 3.214, "b": 5.521, "c": 2.971}, "sites": [["Hg", "2a", 0, 0, 0]], "relaxed_in": "r²SCAN", "starting_structure": "a calculated one from the Materials Project"}, "ground_state": {"method": "r²SCAN", "program": "our DFT code", "energy_above_hull_meV_per_atom": 0, "magnetic_order": "none"}, "notes_on_the_results": {"notes": ["The remaining notes are on the crystal's structure and ground state.", "The crystal's structure is within 0.1 Å of space group P6/mmm.", "The crystal's relaxation began in space group P2_1/c with 6 atoms in the primitive cell, and ended within 0.03 Å of the higher symmetry of space group Cmmm.", "The crystal's relaxation began from a learned potential's guess, far from the starting structure, from which it couldn't be completed."]}, "run_times": {"this_property": ["Our DFT code, r²SCAN single point with Bader charges (1 atom, 8,712 k-points): 20 s on 4 vCPUs (AMD EPYC)."]}}